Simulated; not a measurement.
{"formula": "Ba2SrSi6", "space_group": "P6/mmm", "property": "optical response and colour of a metal", "method": {"name": "r²SCAN", "program": "dft", "known_error": "In our tests on 21 metals, its reflectance near 633 nm missed the measured one by 4 percentage points in the median, but by 19 to 28 in copper, TiN and AuAl₂, and in an earlier test by 38 in VN."}, "notes": ["The spectrum is that of independent particles, without local fields or spin–orbit coupling. The free electrons' damping isn't calculated, but taken as 0.1 eV. The transitions between bands are smeared by 0.1 eV, and their lifetimes, which would smooth peaks and dips, are left out.", "A reflectance is a flat surface's at normal incidence, and the colour is that of its mirror reflection in daylight. They and ε are means over polarisations. The film is free-standing and has that mean ε, and the sunlight is AM1.5G. The sphere is far smaller than the wavelength, and a value for a range is a mean over photon energy. The dip is the lowest clear local minimum from 390 to 750 nm, and its place is only rough.", "The lowest plasmon is taken as the first energy at which ε₁ rises through zero with an ε₂ under 2, or under 5 if that zero is sharp. The strongest peak of energy loss can lie far higher."], "structure": {"cell": {"a": 7.119, "c": 5.002}, "sites": [["Ba", "2c", "1/3", "2/3", 0], ["Sr", "1a", 0, 0, 0], ["Si", "6k", 0.3324, 0, 0.5]], "relaxed_in": "r²SCAN", "starting_structure": "a calculated one from the Alexandria database"}, "values": {"unscreened_plasma_energy_of_free_electrons_eV": 5.09, "least_unscreened_plasma_energy_over_polarisations_eV": 2.88, "polarisation_of_plasmon_and_onset": "across c", "lowest_plasmon_eV": 2.38, "interband_onset_eV": null, "width_of_clear_window_above_plasmon_eV": 0.0, "reflectance_percent": {"450 nm": 31, "550 nm": 40, "633 nm": 58, "650 nm": 59}, "permittivity_at_633_nm": {"ε1": -5.0, "ε2": 4.5}, "dip_in_reflectance": {"wavelength_nm": 500, "reflectance_percent": 19}, "interband_ε2": {"0.5 eV": 31, "0.75 eV": 43, "1 eV": 31, "1.25 eV": 12, "1.5 eV": 8.2, "2 eV": 3.9, "3 eV": 10, "5 eV": 7.4}, "plasmonic_quality_−ε1/ε2_at_633_nm": 1.1, "colour_CIELAB": {"L*": 70, "a*": 20, "b*": 15, "C*": 25}, "sunlight_absorbed_by_an_opaque_piece_percent": 41, "daylight_through_a_10_nm_film_percent": 67, "width_of_hyperbolic_range_eV": 0.02, "absorption_of_a_small_sphere_in_water_um2_per_um3": {"400 to 700 nm": 23, "700 to 1350 nm": 7.3}, "mean_interband_ε2_from_800_to_2500_nm": 26}, "ground_state": {"method": "r²SCAN", "program": "dft", "energy_above_hull_meV_per_atom": 76, "magnetic_order": "none"}, "notes_on_the_results": {"notes": ["The free electrons' plasma energy is 5.09 eV (5.9 across c and 2.9 along c). The plasmon is given for light polarised across c, where the crystal conducts best. With the transitions between bands, the lowest plasmon lies at 2.38 eV, where that polarisation's ε₁ rises through zero and ε₂, with the free electrons' part, is 2.9. With such a loss a zero counts only if its width is under a fifth of its energy, and this one's width is 0.27 eV, which depends on the assumed damping. By axis, the lowest plasmons are: 2.38 eV across c and none under 8 eV (a zero at 0.62 eV is too damped) along c.", "Up to 8 eV, the mean ε₂ of the transitions between bands has local peaks of 46 at 0.8 eV and 11 at 4.1 eV. For light polarised across c, the ε₂ of the transitions between bands is already over 1 at 0.3 eV, the lowest energy that is looked at, so no onset is given. It is over 1 at the plasmon, so no clear window, in which it would stay under 1, opens there.", "At 633 nm, by axis, ε is −8.7 + 4.5i across c and 2.3 + 4.4i along c. Depending on the polarisation, it reflects 76% across c and 22% along c, a contrast of 54 points.", "Between 0.5 and 5 eV, a small sphere of it in water absorbs with its most prominent peak at 2.22 eV, where its cross-section for each volume is 54 μm² per μm³ and ε is −3.3 + 3.1i for the polarisation that absorbs most. The sphere's plasmon needs ε₁ near −3.5 and a small ε₂.", "From 4.00 eV to 5.65 eV, ε₁ is negative for one polarisation and positive for another, and that is the widest of several such stretches. But to count as hyperbolic it has to be larger in size than ε₂ in both, and no such range is 0.05 eV wide. Within that stretch it comes nearest at 4.88 eV, where ε is −6.3 + 7.7i across c and 4.8 + 7.8i along c."]}, "run_times": {"this_property": ["r²SCAN single point with independent-particle optics (9 atoms, 324 k-points, 105 bands, k·p interpolation between the k-points): 1.8 min on 4 vCPUs (Intel Xeon)."]}}